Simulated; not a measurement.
{"formula": "Tl6SI4", "space_group": "P4/mnc", "property": "an insulator's gap by GW with its levels iterated, and r²SCAN's screening held", "method": {"name": "evGW₀, starting from the crystal as relaxed in r²SCAN+rVV10", "program": "VASP 6.6.1; our DFT code", "as_run": ["evGW₀, by VASP on top of our DFT code's G₀W₀, on the structure that r²SCAN+rVV10 relaxed in our DFT code, without spin–orbit coupling or phonons. The levels in G are iterated, while the orbitals and the screening stay r²SCAN's."], "by_quantity": ["band gap, least direct gap: evGW₀"], "in_general": "The quasiparticle levels are put back into the Green's function until they reproduce themselves, while the orbitals and the screening stay r²SCAN's. That suits s and p semiconductors, and fails where r²SCAN's bands are poor. Spin–orbit coupling and phonons are left out. On nine simple solids it missed measured gaps, with phonons' effect removed, by 0.1 eV on average and 0.4 at worst. Our DFT code calculates the first step and VASP the further cycles. Our own scripts extrapolate the first step in plane waves and k-points, add the cycles' change, and interpolate onto denser bands."}, "notes": ["evGW₀, by VASP on top of our DFT code's G₀W₀, on the structure that r²SCAN+rVV10 relaxed in our DFT code, without spin–orbit coupling or phonons. The levels in G are iterated, while the orbitals and the screening stay r²SCAN's."], "values": {"band_gap_by_evGW₀_in_eV": 2.71, "least_direct_gap_by_evGW₀_in_eV": 2.71}, "structure": {"cell": {"a": 9.123, "c": 9.635}, "sites": [["Tl", "4e", 0, 0, 0.2999], ["Tl", "8h", 0.1086, 0.3106, 0], ["S", "2a", 0, 0, 0], ["I", "8g", 0.1623, 0.6623, 0.25]], "relaxed_in": "r²SCAN+rVV10", "starting_structure": "a measured one from the Crystallography Open Database"}, "notes_on_the_results": {"notes": ["Band gap by evGW₀: 2.71 eV, direct, at Γ.", "Between the two edge states r²SCAN gives a gap of 1.80 eV, one step of GW from it gives 2.61 and evGW₀ gives 2.71.", "One step keeps only the share Z of the correction, 0.78 at the top and 0.81 at the bottom, and iterating the levels restores part of the rest.", "Convergence: the first step is our DFT code's, extrapolated in its k-mesh and basis, with a remainder that is fitted to higher cutoffs in small cells. What the cycles add to it is VASP's, on 2 k-points with the screening cut off at 100 eV. The numerical error is about ±0.09 eV, its largest part from the first step's extrapolations.", "Spin–orbit coupling narrows r²SCAN's gap by 0.24 eV, which isn't included."], "on_the_method": {"caveats": ["The numerical error is about ±0.09 eV, its largest part from the first step's extrapolations."], "uncertainty_of_the_calculation": {"band gap": "0.09 eV"}}}, "run_times": {"this_calculation": ["Our DFT code, G₀W₀@r²SCAN quasiparticle energies with their ground state, 3 runs (22 atoms): from 51 s (8 k-points, 1,973 bands, 100 eV screening cutoff) to 75 s (1 k-point, 4,059 bands, 165 eV screening cutoff) on 16 vCPUs, summing to 3.1 min.", "Our DFT code, G₀W₀@r²SCAN quasiparticle energies with their ground state, 2 runs (22 atoms, 1 k-point): 27 s (1,973 bands, 100 eV screening cutoff) and 49 s (2,159 bands, 105 eV screening cutoff) on 4 vCPUs (AMD EPYC).", "Our DFT code, G₀W₀@r²SCAN quasiparticle energies with their ground state (22 atoms, 1 k-point, 7,833 bands, 260 eV screening cutoff): 3.9 min on 60 vCPUs (AMD EPYC).", "Our DFT code, r²SCAN+rVV10 single point with band energies (22 atoms, 3×3×3 k-mesh, bands at 1 k-point): 10 s on 4 vCPUs (AMD EPYC).", "Our DFT code, r²SCAN single point, 2 runs (22 atoms): 11 s (3×3×3 k-mesh) and 16 s (54 k-points) on 4 vCPUs (AMD EPYC).", "Our DFT code, r²SCAN single point with band energies (22 atoms, 3×3×3 k-mesh, bands at 52 k-points): 24 s on 16 vCPUs (Intel Xeon).", "Our DFT code, r²SCAN single point with band energies (22 atoms, 3×3×3 k-mesh, bands at 5 k-points): 11 s on 4 vCPUs (AMD EPYC).", "Our DFT code, r²SCAN+SOC single point with band energies (22 atoms, 3×3×3 k-mesh, with a search for the band edges over many further k-points): 33 s on 16 vCPUs (Intel Xeon)."]}}